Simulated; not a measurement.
{"step": "Cl2* → 2 Cl*", "face": "IrSi(011)", "about": "Part of a network of reactions for the thermal atomic layer deposition of IrSi on itself. The slab was cut from the crystal at rev-vdW-DF2's lattice (a = 5.556, b = 3.295, c = 6.265 Å), and is 7.4 Å thick, with its lowest 50% of atoms held and Si outermost. In rev-vdW-DF2 it had the lowest surface energy, by only 1 to 3%, of 38 endings of 9 low-index faces that aren't polar, each in its smallest cell, at chemical potentials midway between those of the film's equilibria with its two neighbouring solids. In rev-vdW-DF2's tests of this slab with Cl, CO and an adatom, a finer k-mesh than the energies' moved an energy of adsorption by up to 0.03 eV (1.6%), and more held layers by 0.07 eV (4.1%), where the percentages are of those energies' mean size.", "method": "Plane-wave PAW DFT in our DFT code. rev-vdW-DF2 made the structures and vibrations, from starts that learned potentials proposed, and r²SCAN+rVV10, optB88-vdW and RPBE are single points on those structures. optB88-vdW is close kin to rev-vdW-DF2, so their agreement shows little, and RPBE has no dispersion, so it binds large fragments too weakly. A star marks what is adsorbed. Each fragment is alone in its cell on a clean face, where a film that grows is crowded and rough. Energies are electronic, with no zero-point energy unless they say so. The slab is Ir48Si48, with its lowest 48 atoms held, in a cell of 1.57 nm² by 25 Å, with a dipole correction. Its k-mesh is 2×2 shifted for structures and 2×2 shifted for energies, which are extrapolated from a Gaussian smearing of 0.2 eV. Each energy had a search for lower electronic states. rev-vdW-DF2's also tested for a magnet, and the other methods have spin only where it found one. Wavenumbers are with the slab held still, so by the reduced mass the stretch of a bond to one of its atoms is too low, by up to about half where that atom is much the lighter. Reactants and products are each at their lowest found, and apart, from runs that aren't among those timed here. Free molecules and solids were relaxed in rev-vdW-DF2 too, in cells and meshes of their own, and each method has one cutoff for them and the slab. Atoms count as bonded within 1.22 times the sum of their covalent radii plus 0.1 Å, and hollows of different stacking aren't told apart.", "search": "The learned potential PET-MAD began 18 scans and 40 guesses with the bonds half made, and refined the lowest, which it also tried at 24 other places. Another learned potential climbed from 32 copies of the lowest tops. DFT tried 2 of the lowest paths, and a lower one may exist. Moves between sites and conformers are taken to be faster than the step. One calculator jumped between all these structures, which is the likely cause of any warning on its trajectory's energy.", "known_errors": ["Against 15 barriers of small molecules on Ru, Rh, Ir and NiAl, derived from measurements (three are those of functionals that match molecular beams, one of them RPBE), the mean absolute error was 0.41 eV (46% of the mean size) in rev-vdW-DF2, 0.50 (55%) in r²SCAN+rVV10, 0.35 (39%) in optB88-vdW and 0.16 (18%) in RPBE. On average rev-vdW-DF2 put the 7 from the gas 0.56 eV (77%) too low, the 5 splittings on the surface 0.29 eV (31%) too low and the 3 recombinations 0.28 eV (22%) too high. In rev-vdW-DF2, 29 differences between them of over 0.2 eV (0.87 on average) were 58% off, and 86% had the right sign. So rev-vdW-DF2 missed our pass mark (0.2 eV and 25%, with differences under 50% off and 85% right in sign). RPBE met it. Trends between faces are barely tested. No measured case had a halogen, a precursor or a large ligand, or was on Mo or a silicide.", "A random 162 steps were searched again on PET-MAD alone, about three times as hard and from another seed. In rev-vdW-DF2 its top was over 0.1 eV lower (about 14% of a typical barrier) in 24, and that much higher in 11. Only 10 of the lower ones were converged saddles that lead to the products, and those were at most 0.5 eV lower.", "As a test of the program alone, VASP made r²SCAN+rVV10 single points on the same structures for 1099 steps of smaller fragments without spin. Its barriers differed from our DFT code's by a mean 0.004 eV (0.6% of their mean size), and by at most 0.03."], "outcome": "On the lowest proposed path DFT found no saddle, and its start relaxed straight to the products. The top is no stationary point: DFT relaxed it with its reacting coordinates held where PET-MAD's path was highest, and with springs on any other bond within the adsorbate that was about to part.", "top_above_the_free_molecule_eV": {"rev-vdW-DF2": -1.28, "r²SCAN+rVV10": -1.47, "optB88-vdW": -1.26, "RPBE": -0.79, "range": "0.68 eV, 57% of their mean size (0.21 eV without RPBE)", "signs": "agree"}, "rates": {"about": "By transition-state theory, at kT/h over the highest in free energy of the top and the two sides, with no tunnelling, diffusion or count of equivalent paths. Where two fragments meet, a constant is per site, and is to be multiplied by both coverages. The adsorbate's atoms vibrate harmonically on a rigid slab, with imaginary modes and those under 50 cm⁻¹ raised to that, which understates the entropy of what is loosely bound.", "°C": [200, 300, 400], "backward": {"rev-vdW-DF2_zero_point_change_to_the_top_eV": -0.01, "rev-vdW-DF2_prefactor_over_the_top_at_300_°C_per_s": "3.1e+12", "log10_rate_constant_per_s": {"rev-vdW-DF2": [-21.3, -15.4, -11.2], "r²SCAN+rVV10": [-24.9, -18.3, -13.7], "optB88-vdW": [-21.7, -15.8, -11.5], "RPBE": [-21.5, -15.6, -11.4], "range": [3.6, 2.9, 2.5], "range_without_RPBE": [3.6, 2.9, 2.5]}}}, "in_rev-vdW-DF2": {"apart": {"Cl*": "Cl to 1 Si"}, "along_the_path": {"top": {"eV_against_the_top_on_the_structures_mesh": 0.0, "parting_Cl1–Cl2_Å": 2.52, "bonded": "Cl to 1 Ir and 1 Si"}, "after": {"eV_against_the_top_on_the_structures_mesh": -3.13, "parting_Cl1–Cl2_Å": 3.82, "bonded": "Cl to 1 Si (×2)"}}, "at_the_top": {"bonds_to_the_slab_Å": {"Cl1–Si(s)": [2.15], "Cl1–Ir(s)": [2.71]}, "bader_charge_e": -0.85, "bader_charges_e": {"Cl1": -0.46, "Cl2": -0.39}, "work_function_eV": {"clean": 4.95, "with_it": 5.97}, "d_band_centre_of_the_bonded_atoms_when_clean_eV": -2.14, "largest_move_of_a_slab_atom_Å": 0.17, "wavenumbers_cm-1": "19 26 76 121 201 289", "structure_Å": "Cl1 0.00 0.00 1.72; Cl2 0.54 1.25 3.84; Ir(s) -0.59 -1.08 -0.70; Si(s) -0.39 1.29 0.04"}}, "notes": ["Cl2* has no energy, as it relaxed to 2 Cl*.", "No barrier was sought between the gas and its adsorbed state."], "run_times": ["a search for a fragment's poses with the learned potential PET-MAD (98 atoms): 190 s on 16 vCPUs (AMD EPYC).", "a search for a step's saddles with the learned potential PET-MAD (98 atoms): 776 s on 16 vCPUs (Intel Xeon).", "rev-vdW-DF2 search for a saddle and its ends in our DFT code, with the learned potential PET-MAD choosing the steps (98 atoms): 789 s on 16 vCPUs (AMD EPYC).", "rev-vdW-DF2 relaxation of a slab in our DFT code (96 atoms): 55 s on 16 vCPUs (AMD EPYC).", "rev-vdW-DF2 single point on a slab in our DFT code, with a search for lower electronic states, 3 runs (96 to 98 atoms): 29 to 266 s each on 16 vCPUs (AMD EPYC).", "r²SCAN+rVV10 single point on a slab in our DFT code, with a search for lower electronic states, 2 runs (96 to 98 atoms): 116 to 430 s each on 16 vCPUs (AMD EPYC, Intel Xeon).", "optB88-vdW single point on a slab in our DFT code, with a search for lower electronic states, 2 runs (96 to 98 atoms): 31 to 41 s each on 16 vCPUs (AMD EPYC).", "RPBE single point on a slab in our DFT code, with a search for lower electronic states, 2 runs (96 to 98 atoms): 21 to 26 s each on 16 vCPUs (AMD EPYC).", "searches for saddles and their ends with a learned potential, and not DFT (98 atoms): 15 s on one shared H100.", "rev-vdW-DF2 force constants of an adsorbate by finite differences in our DFT code (98 atoms): 249 s on 16 vCPUs (AMD EPYC)."]}